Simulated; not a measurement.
{"formula": "Cu5GaAl2", "space_group": "I4/mmm", "property": "plasma frequency and Fermi velocity", "method": {"name": "r²SCAN", "program": "The DFT code and BoltzTraP2 26.3.1", "known_error": "In our tests on 28 metals, its plasma frequencies missed the measured ones by 13% in the median and were mostly too high, most of all in the magnets Fe and FeSn, at 1.7 and 2.6 times the measured."}, "notes": ["BoltzTraP2 interpolated the bands from 1237 irreducible k-points. The sums over the Fermi surface are at 300 K, without spin–orbit coupling. The plasma frequency is Drude's, unscreened. All electrons are taken to have one mean free path λ, which isn't calculated. Correlations that make electrons heavier are left out."], "structure": {"cell": {"a": 4.213, "c": 11.266}, "sites": [["Cu", "2a", 0, 0, 0], ["Cu", "8g", 0, 0.5, 0.1244], ["Ga", "2b", 0, 0, 0.5], ["Al", "4e", 0, 0, 0.2454]], "relaxed_in": "r²SCAN", "starting_structure": "a calculated one from the Alexandria database"}, "values": {"plasma_frequency_eV": 7.25, "rms_fermi_velocity_1e5_m_per_s": 10.9, "resistivity_times_mean_free_path_1e-16_ohm_m2": 10.7, "lowest_plasma_frequency_eV": 6.76, "highest_plasma_frequency_eV": 7.49, "resistivity_times_mean_free_path_along_best_axis_1e-16_ohm_m2": 10.3, "resistivity_times_mean_free_path_along_worst_axis_1e-16_ohm_m2": 11.5}, "ground_state": {"method": "r²SCAN", "program": "dft", "energy_above_hull_meV_per_atom": 41, "magnetic_order": "none"}, "notes_on_the_results": {"notes": ["The plasma frequency is 7.49 eV in the ab plane and 6.76 along c, with a root mean square of 7.25. On their own k-mesh, these sums have 0.21 states per eV and atom at the Fermi level.", "The resistivity times λ is 10.3 × 10⁻¹⁶ Ω m² in the ab plane and 11.5 along c, with a harmonic mean of 10.7."]}, "run_times": {"this_property": ["r²SCAN single point with band energies, 2 runs (8 atoms, 512 k-points): 13 s (bands at 87 k-points) and 16 s (bands at 187 k-points) on 4 vCPUs (AMD EPYC).", "r²SCAN single point with band energies, 5 runs (8 atoms, 512 k-points): from 7 s (bands at 320 k-points) to 18 s (bands at 1,237 k-points) on 16 vCPUs (AMD EPYC), summing to 58 s.", "BoltzTraP2, band interpolation and Boltzmann transport, 4 runs (8 atoms, 4 bands): from 7 s (187 irreducible k-points) to 14 s (1,237 irreducible k-points) on 4 vCPUs (AMD EPYC), summing to 38 s.", "Together these used 20 vCPU-minutes."]}}